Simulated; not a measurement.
{"formula": "Zn4B6O13", "space_group": "I-43m", "property": "point defect", "of": {"defect": "N on O's site", "site": ["O", "2a", 0, 0, 0]}, "method": {"name": "r²SCAN supercell at one k-point, searched from several starting structures in PBEsol, relaxed in VASP, given its energies by single points in our DFT code, corrected for its size, and set against HSE06's band edges", "program": "VASP 6.6.1 for the supercells' structures, with our DFT code for their energies, our DFT code for the band edges and the permittivity, and pydefect 0.10.1 for the correction", "known_error": "Twenty-four acceptors' levels were 0.26 eV from measured ones on average, and mostly too deep, and localised holes were up to 0.8 eV too deep; formation energies were 0.5 eV off for Schottky and Frenkel pairs, nearly all in halides, and a like calculation of neutral oxygen vacancies was 0.8 eV off. All those tests but the oxygen vacancies' had VASP's energies for the supercells, and not our DFT code's. The cells weren't relaxed again in our DFT code, which would usually change the energies only slightly."}, "notes": ["Each charge's spin was chosen at a k-point that splits degenerate levels, and in PBEsol unless another came close there, so a higher one may be the true one. Only the nearest neighbours are listed, so longer bonds may be left out. HSE06 often makes so wide a gap too narrow, by a few tenths of an eV or, in the widest, by over 2 eV, so levels may lie further from one edge or both than is given, and one just inside the true gap may be missed. The edges' error also passes into the formation energies of charged states, and of those with a shallow or localised carrier.", "The remaining notes are on the crystal's structure and ground state.", "The gap in r²SCAN is typically 20 to 30% too narrow, by our tests."], "caution": "Some of these results are doubtful; see the notes after them.", "values": {"host_band_gap_eV": 5.48, "stable_charges": [1, 0, -1], "transition_levels": [{"charges": "+1/0", "above_valence_band_eV": null, "below_conduction_band_eV": null}, {"charges": "0/-1", "above_valence_band_eV": 2.0, "below_conduction_band_eV": 3.48, "kind": "hole localised at the defect"}], "formation_energy_with_fermi_level_at_valence_band_top_eV": {"+1": null, "0": 2.22, "-1": 4.22}, "formation_energy_with_fermi_level_in_mid_gap_eV": 1.48, "growth_for_these_energies": {"favours_the_defect": "most", "chemical_potentials_from_elements_at_0_K_eV": {"N": -1.03, "O": -3.29}, "in_equilibrium_with": ["N₂ gas at 1000 K and 1 bar", "elemental Zn", "solid BN from the Materials Project"]}, "unpaired_electrons": {"+1": 2, "0": 1, "-1": 0}}, "structure": {"cell": {"a": 7.462}, "sites": [["Zn", "8c", 0.1527, 0.1527, 0.1527], ["B", "12d", 0.25, 0.5, 0], ["O", "2a", 0, 0, 0], ["O", "24g", 0.14, 0.14, 0.4151]], "relaxed_in": "r²SCAN", "starting_structure": "a measured one from the Crystallography Open Database"}, "ground_state": {"method": "r²SCAN", "program": "our DFT code", "energy_above_hull_meV_per_atom": 0, "magnetic_order": "none"}, "notes_on_the_results": {"notes": ["Charges from +1 to −1 were calculated, in a supercell of 92 atoms whose images lie 10.6 Å apart. There, at one mean-value k-point, away from Γ, VASP relaxed ten defect structures with PBEsol, and then, with r²SCAN, the best at each charge that the defect held. A relaxation stops, often at its first step in the second functional, once it is predicted to gain under 4 meV more in the first or 8 meV in the second, and that gain is counted. One that runs out of steps may have up to 50 meV left. The size correction (after Kumagai and Oba) uses a static permittivity of 7.3. Of two sites it is on the one that is lowest at a charge of −1, by 1.46 eV in PBEsol. Its other charges were started only there, and on another site its levels may differ.", "Aligned by the mean electrostatic potential, HSE06's valence-band top lies 0.92 eV below r²SCAN's, and its conduction-band bottom 0.46 eV above r²SCAN's, whose gap is 4.10 eV with the supercell's settings. Unless it is said below, a deep level stays put while those edges move, so its depth changes by that edge's shift.", "The formation energies and levels are from single points in our DFT code with r²SCAN, at the same k-point, on the structures that VASP relaxed: the perfect cell's and the defect's at charges of +1, 0 and −1, and also as the trapped hole distorts it. The elements' energies are our DFT code's too, as the chemical potentials are. The structures, the spins, the orbitals that decide which states count and the relaxation that follows a capture are VASP's. So are r²SCAN's own gap and band edges above, and the energy by which the perfect crystal traps a carrier, which therefore compares only roughly with the energies here.", "At the level (0/−1) the hole is localised on and around one N (one with 4 Zn neighbours). Its energy is taken from the orbital that it empties, in the distorted cell with that orbital filled, since r²SCAN would spread it out, and moves with the valence-band top from r²SCAN to HSE06. In our tests holes that spread this far over their neighbours came out 0.2 to 0.3 eV too deep in a cell of the usual size.", "At a charge of −1, it has 4 Zn at 1.89 Å, where O had 4 Zn at 1.97 Å. At a charge of +1, with two unpaired electrons, it has 4 Zn at 1.94 to 2.02 Å, where O had 4 Zn at 1.97 Å. At a charge of 0 the defect has the localised hole. 39% of its orbital is on one N, with 43% in all on four Zn nearby. The N's 4 bonds to Zn, of 1.89 Å, lengthen by between 0.04 and 0.11 Å.", "The following capture's numbers are only for information, and aren't settled, since the carrier is loosely trapped, and in GaN such a one's emission came out 0.8 eV too low. At a charge of 0 the defect can capture an electron from the conduction-band bottom, which frees 3.48 eV. The atoms then move, by 1.4 amu^½ Å in mass-weighted distance, and give 0.69 eV to phonons, so the emission peaks at 2.79 eV. Of that relaxation, 0.36 eV is the correction for the cell's size, mostly for the ions' polarisation beyond it. The motion and its forces are only those within the cell. By the forces that set off that motion, the phonons' mean energy is 76 meV, and so the Huang–Rhys factor is 9.1. That makes the band 0.54 eV wide at half its height in the cold, and 0.57 eV at 300 K. The two states' parabolas cross 2.8 eV up, which is the classical barrier to capture without light. Any error in HSE06's gap passes into these energies.", "At a charge of +1 the second hole comes out 1.43 eV less deep than the first, but from plain r²SCAN, which tends to spread such carriers. So that charge may well lie lower, and its energy and levels aren't settled. By this method a hole also traps itself in the perfect crystal, by 0.63 eV, so no more than the rest of its depth binds it to the defect.", "These numbers aren't settled, and are only for information. With the Fermi level at the valence-band top, the formation energy came out at 1.65 eV at a charge of +1. Counted from the valence-band top, the runs put the level (+1/0) at 0.57 eV.", "N₂ and O₂ are taken as no richer than at 1000 K and 1 bar, and all else is at 0 K. With the Fermi level less than 1.26 eV below the conduction-band bottom its energy is below zero, so it would form until it had pushed the Fermi level back."]}, "run_times": {"this_property": ["Our DFT code, r²SCAN single point (23 atoms, 4×4×4 k-mesh): 10 s on 4 vCPUs (AMD EPYC).", "Our DFT code, HSE06 single point with band energies (23 atoms, 3×3×3 k-mesh, bands at 1 k-point): 18 s on 16 vCPUs (AMD EPYC).", "Our DFT code, r²SCAN single point with band energies (23 atoms, 5×5×5 k-mesh, bands at 4 k-points): 12 s on 4 vCPUs (AMD EPYC).", "Our DFT code, r²SCAN DFPT Γ-point phonons, permittivity and Born charges with their ground state (23 atoms, 4×4×4 k-mesh, further k-points of its own for the field's response): 81 s on 4 vCPUs (AMD EPYC 9R45).", "pydefect, finite-size charge corrections, 16 runs: 2 to 4 s each on 4 vCPUs (AMD EPYC), summing to 35 s.", "Our DFT code, r²SCAN single point, 5 runs (92 atoms, 1 k-point): from 22 s to 98 s (spin-polarised, charged cell) on 4 vCPUs (Intel Xeon), summing to 5.0 min.", "Our DFT code, r²SCAN single point with band energies (23 atoms, 5×5×5 k-mesh, bands at 14 k-points): 23 s on 4 vCPUs (Intel Xeon).", "Its runs, timed or not, include those on the perfect crystal, and any on an element, but not those behind its hull of competing phases."]}}